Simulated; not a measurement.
{"property": "binding of a point defect to a dislocation", "host": "AlSb", "host_structure": "zinc-blende", "dislocation": "90° Shockley partial", "burgers_vector": "1/6⟨112⟩, 2.52 Å long", "line": "⟨110⟩", "glide_plane": "{111}", "core": "Al core", "form": "glide set, with the double-period reconstruction", "defect": "Ge in place of Al", "series": ["Substitutes for Al, and its vacancy, at the 90° Shockley partial (Al core; double period) in AlSb, by defect", "Ge in place of Al at the dislocations of AlSb, by dislocation"], "definition": "The defect's energy in the perfect crystal less that at its best place found at the core, each over the same cell without it, so that a positive value means attraction. The defect is defined by the atoms added and removed, and may take any shape. The main value has the Fermi level at the middle of each method's own gap, and on each side the charge that HSE06 makes stable there, among those found. The cores' own bands keep their filling.", "cell": "A periodic cell of 576 atoms, 17.5 Å long along the line, has two straight dislocations of opposite sign, joined by a ribbon of intrinsic stacking fault. Each lies 21 Å from the nearest other, and the cell was strained to cancel its mean stress, except along the line. The two cores are chemically unlike, and can carry opposite charges, which shifts each one's electrostatic potential. One dislocation takes the defect.", "method": "Plane-wave PAW DFT in our DFT code, at 0 K, with no vibrations or spin–orbit coupling. Every run has a cutoff of 330 eV (the middle of its fade, and below the program's default for many elements), with our DFT code's larger frozen core for Sb, and Gaussian smearing of 0.01 eV. r²SCAN relaxed the structures, at its own lattice. The values in HSE06 and a dielectric-dependent r²SCAN hybrid (9.7% exact exchange, which is 1/ε∞ in r²SCAN) are single points on those. Each supercell's energy follows our DFT code's search for lower electronic states, magnetic ones included. The reference is a perfect supercell of 576 atoms with the same length along the line. Forces are under 0.02 eV/Å, at the k-point (¼, ¼, ¼). Charged cells have Kumagai and Oba's correction, with r²SCAN's static permittivity (a mean of 11.6), and the two cells are aligned by the potential at the atoms farthest from the cores. A charge counts only where our own test finds its carriers bound to the defect, and not spread through the cell or along a core. A carrier that only a hybrid's own relaxation would trap is missed.", "search": "At the core the learned potential PET-MAD made 64 relaxations, from unlike sites and from random leaps. At each charge of the main search another learned potential relaxed 44 starts. DFT relaxed 15 structures: the lowest of those and some sites picked for their strain or bonding, and at other charges its own lowest and some with a bond opened. The perfect crystal was searched likewise, with 8 in DFT.", "known_errors": "This kind of calculation missed its small check against measurements. In Si, r²SCAN binds neutral O 44% and neutral B 90% more strongly than measured, and neutral Au 53% more weakly, though measurements average over sites. A weaker check of sites, mostly against images of nitride alloys, passed with 9 of 10: in eight cases in GaN, AlN and diamond (four from one experiment) r²SCAN puts the solute on the observed side of the core, as its size alone would, and in GaN it picks the dislocation that gathers more Al, but not the one that gathers more Mg. Binding energies in other hosts, and the charge levels, are unchecked. In 15 repeats, a cell with 1.8 times the atoms changed r²SCAN's binding by 0.025 eV (3%) on average, and by up to 0.08 eV (20%) for a charged dopant in GaAs. In 5, a longer line changed it by 0.016 eV (1%) on average. In 29 random cases, two searches from different seeds, one twice as wide and neither with exchanges of atoms, gave main values within 0.05 eV in 25. For a vacancy and an interstitial in SiC they differed by 0.6 and 0.7 eV (19 and 66%). In 6 cases the energy at some charge differed by over 0.1 eV, so the other charges and the levels are less sure. On 67 bindings in 14 semiconductors, r²SCAN in VASP differed by 0.024 eV (2%) on average, and at most by 0.18 eV (43%), for Cu in InP. That leaves out five in which VASP ended in another spin state, and those in which it gave no value. In 58 tests of r²SCAN, PBEsol and RPBE on small cells, these settings gave forces within 0.5% of those at 600 eV with the default cores.", "doubts": ["A charged defect's binding here includes the electrostatic potential of a charged line, which depends on the distance to the other core, and in a real crystal on its screening."], "charge": {"at_the_core": 1, "in_the_perfect_crystal": 1}, "binding_energy_eV": {"r²SCAN": 1.02, "HSE06": 0.99, "dielectric-dependent r²SCAN hybrid": 1.05}, "agreement": "All find attraction. They span 0.06 eV, or 6% of their mean size.", "second_code": {"about": "r²SCAN single points on the same structures and k-points, in VASP at 520 eV with its own PAW files and from the same starting moments, with the charge +1 on both sides.", "binding_eV": {"VASP": 1.02, "our DFT code": 1.02}}, "by_charge": {"+2": {"r²SCAN at the core": "1 Al + 3 Sb at 2.62–2.75 Å, 1.0 μB, but not stable while the clean core is neutral, so the core itself may hold these carriers", "r²SCAN in the perfect crystal": "not calculated"}, "+1": {"r²SCAN at the core": "1 Al + 3 Sb at 2.62–2.75 Å, 0.0 μB", "r²SCAN in the perfect crystal": "4 Sb at 2.68 Å, 0.0 μB", "binding_eV": {"r²SCAN": 1.02, "HSE06": 0.99}}, "0": {"r²SCAN at the core": "changes the other dislocation's bonds, probably by passing carriers to it", "r²SCAN in the perfect crystal": "4 Sb at 2.74 Å, 1.0 μB"}, "−1": {"r²SCAN at the core": "changes the other dislocation's bonds, probably by passing carriers to it", "r²SCAN in the perfect crystal": "4 Sb at 2.79–2.80 Å, 0.0 μB"}, "−3": {"r²SCAN at the core": "not calculated", "r²SCAN in the perfect crystal": "leaves electrons in a band"}}, "charge_levels": {"about": "Transitions between the charges that count, in eV above the perfect crystal's valence edge, so with no shallow, hydrogen-like ones. HSE06 has only the charges that r²SCAN makes stable in or near its gap, at the core or in the crystal. The core's are given only within the window in which the clean core stays neutral, as judged by the clean array's bands and by opening a bond to trap two carriers.", "r²SCAN": {"crystal's_gap": 1.52, "in_the_perfect_crystal": {"+1/0": 0.94, "0/−1": 1.29}, "window": [0.31, 0.85], "at_the_core": "none found", "binding_eV_with_the_Fermi_level_at_the_window's_ends": [1.02, 1.02]}, "HSE06": {"crystal's_gap": 1.79, "in_the_perfect_crystal": {"+1/0": 1.18, "0/−1": 1.5}, "window": [0.37, 1.15], "at_the_core": "none found", "binding_eV_with_the_Fermi_level_at_the_window's_ends": [0.99, 0.99]}}, "by_place": {"about": "r²SCAN's binding at each unlike place that it relaxed, with the charge +1 there and in the perfect crystal.", "columns": ["x from the core's middle (Å)", "y", "the clean site's volume (% over the crystal's)", "nearest atoms", "binding (eV)"], "rows": [[3.1, 0.4, 1.4, "1 Al + 3 Sb at 2.62–2.75 Å", 1.02], [-3.1, 0.4, 0.2, "1 Al + 3 Sb at 2.62–2.74 Å", 1.01], [-0.8, 0.4, -2.8, "1 Al + 3 Sb at 2.59–2.73 Å", 1.01], [2.4, 3.8, -5.2, "4 Sb at 2.64–2.67 Å", 0.5], [-0.2, -3.3, 5.9, "4 Sb at 2.70–2.77 Å", 0.12], [10.1, -10.6, 0.0, "4 Sb at 2.68–2.69 Å", 0.01, "between the dislocations"]]}, "structures_in_r²SCAN": {"about": "Of the main states. Atoms are given in Å from the guest, with z along the line, and at the core y normal to {111}. The crystal's nearest neighbours are 2.68 Å apart. A Löwdin charge depends on its basis, and suits only a comparison of the two places.", "clean_core": {"period_ang": 8.74, "in_8.74_ang_of_line": {"rings_of_3_4_5_or_7_atoms": {"5": 4, "7": 8}, "atoms_without_their_four_usual_neighbours": {"Al bonded to 1 Al and 3 Sb": 4}}, "shortest_and_longest_bonds_ang": {"Al–Sb": [2.62, 2.8], "Al–Al": [2.6, 2.6]}, "least_and_greatest_bond_angle_deg": [91, 136]}, "at_the_core": {"ang_from_the_core's_middle": 3.1, "side": "level with its middle", "clean_site's_Voronoi_volume_percent_over_the_crystal's": 1.4, "clean_site's_neighbours": {"Al": 1, "Sb": 3}, "electron's_potential_energy_at_the_clean_site_over_the_far_atoms'_eV": 0.83, "nearest_atoms": "1 Al + 3 Sb at 2.62–2.75 Å", "ang_off_its_site": 0.04, "host_atoms_that_moved_over_0.3_bonds": 0, "Lowdin_charge_e": -0.11, "moment_added_to_the_cell_muB": 0.0, "charge_correction_eV": 0.06, "atoms": ["Ge 0.00 0.00 0.00", "Al -2.39 -0.02 1.09", "Sb 0.57 2.58 -0.31", "Sb 1.48 -1.10 1.92", "Sb 1.15 -1.04 -2.27", "Al -0.66 3.48 1.86", "Sb -3.87 -1.12 -0.79", "Al 0.22 -0.23 4.11", "Al 0.89 -3.75 1.82", "Al -0.67 3.35 -2.56", "Sb -3.10 2.50 1.71", "Sb -2.26 -1.09 3.60", "Al 4.00 -0.21 1.88", "Al 3.79 -0.21 -2.42", "Al 0.84 -3.73 -2.43", "Al 3.10 3.38 -0.31", "Al 0.18 -0.23 -4.65", "Sb 0.51 2.45 4.01", "Sb -3.16 2.49 -2.64"]}, "in_the_perfect_crystal": {"nearest_atoms": "4 Sb at 2.68 Å", "ang_off_its_site": 0.0, "host_atoms_that_moved_over_0.3_bonds": 0, "Lowdin_charge_e": -0.04, "moment_added_to_the_cell_muB": 0.0, "charge_correction_eV": 0.06, "atoms": ["Ge 0.00 0.00 0.00", "Sb -2.53 -0.89 0.00", "Sb 0.00 2.68 0.00", "Sb 1.26 -0.89 2.19", "Sb 1.26 -0.89 -2.19", "Al -1.28 3.56 -2.21", "Al -1.28 3.56 2.21", "Al 3.81 0.02 2.17", "Al 3.81 0.02 -2.17", "Al -3.78 0.02 -2.21", "Al 1.25 -3.60 2.17", "Al -3.78 0.02 2.21", "Al -2.50 -3.60 0.00", "Al 1.25 -3.60 -2.17", "Al 2.56 3.56 0.00", "Al -0.03 0.02 4.38", "Al -0.03 0.02 -4.38"]}}, "run_times": ["r²SCAN relaxation of the host alone in the dipole's cell, with a search for lower electronic states, in our DFT code (576 atoms): 659 s on 32 vCPUs (AMD EPYC).", "a search of a defect's sites and shapes, with the learned potential PET-MAD, 2 runs (576 atoms): 191 to 195 s each on 16 vCPUs (AMD EPYC).", "r²SCAN relaxation of the defect in the dipole's cell, with a search for lower electronic states, in our DFT code, 15 runs (576 atoms): 36 to 124 s each on one H100.", "relaxations with a learned potential, and not DFT, 8 runs (576 atoms): 3 to 8 s each on one shared H100.", "HSE06 single point of the defect in the dipole's cell, with a search for lower electronic states, in our DFT code, 2 runs (576 atoms): 68 to 69 s each on one H100.", "HSE06 single point of the host alone in the dipole's cell, with a search for lower electronic states, in our DFT code (576 atoms): 63 s on one H100.", "r²SCAN relaxation of carriers that the clean core traps, in the dipole's cell, with a search for lower electronic states, in our DFT code, 2 runs (576 atoms): 35 to 84 s each on one H100.", "HSE06 single point of carriers that the clean core traps, in the dipole's cell, with a search for lower electronic states, in our DFT code (576 atoms): 69 s on one H100.", "dielectric-dependent r²SCAN hybrid single point of the defect in the dipole's cell, with a search for lower electronic states, in our DFT code (576 atoms): 91 s on one H100.", "dielectric-dependent r²SCAN hybrid single point of the host alone in the dipole's cell, with a search for lower electronic states, in our DFT code (576 atoms): 90 s on one H100.", "r²SCAN relaxation of the host alone in the perfect supercell, with a search for lower electronic states, in our DFT code (576 atoms): 31 s on one H100.", "r²SCAN relaxation of the defect in the perfect supercell, with a search for lower electronic states, in our DFT code, 8 runs (576 atoms): 34 to 81 s each on one H100.", "HSE06 single point of the defect in the perfect supercell, with a search for lower electronic states, in our DFT code, 3 runs (576 atoms): 64 to 72 s each on one H100.", "HSE06 single point of the host alone in the perfect supercell, with a search for lower electronic states, in our DFT code (576 atoms): 67 s on one H100.", "dielectric-dependent r²SCAN hybrid single point of the defect in the perfect supercell, with a search for lower electronic states, in our DFT code (576 atoms): 93 s on one H100.", "dielectric-dependent r²SCAN hybrid single point of the host alone in the perfect supercell, with a search for lower electronic states, in our DFT code (576 atoms): 93 s on one H100."]}